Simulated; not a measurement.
{"formula": "FeTe2", "space_group": "Pnnm", "property": "relaxed structure and ground state", "method": {"name": "vdW-DF3-opt2", "program": "VASP 6.6.1", "in_general": "The crystal is relaxed with density functional theory in VASP, a plane-wave PAW code, using vdW-DF3-opt2, a nonlocal van der Waals functional, with spin. DFT starts from a learned potential's guess (PET-MAD or PET-OMat) where that lies near the starting structure, and from the starting structure too where the guess goes far. A few collinear magnetic orders are tried wherever a moment survives, and the relaxation keeps the starting symmetry unless such an order lowers it. All this is at 0 K, for perfectly ordered crystals, without zero-point energy, spin–orbit coupling or a Hubbard U. VASP gives the energies, forces and stresses, and our own optimiser moves the atoms and the cell, with the stress corrected for the finite cutoff."}, "structure": {"cell": {"a": 5.233, "b": 6.225, "c": 3.864}, "sites": [["Fe", "2a", 0, 0, 0], ["Te", "4g", 0.2275, 0.3605, 0]], "relaxed_in": "vdW-DF3-opt2", "starting_structure": "a calculated one from the Materials Project", "before_relaxation": {"space_group": "Pnnm", "cell": {"a": 5.244, "b": 6.243, "c": 3.874}, "sites": [["Fe", "2a", 0, 0, 0], ["Te", "4g", 0.2243, 0.3628, 0]]}}, "values": {"volume_Å3_per_atom": 20.98, "density_g_per_cm3": 8.21, "formation_energy_eV_per_atom": -0.213, "band_gap_eV": 0.0, "magnetic_order": "none"}, "notes_on_the_results": {"notes": ["Relaxed FeTe₂: space group Pnnm, 6 atoms in the primitive cell, 20.98 Å³ per atom, 8.21 g/cm³", "Neighbours: Fe has 6 Te (2 at 2.54 and 4 at 2.55 Å) [FeTe₆ octahedron, angles 82 to 98°]. Te has 3 Fe (1 at 2.54 and 2 at 2.55 Å) and 1 Te at 2.95 Å. The shortest Fe–Fe distance is 3.86 Å.", "Formation energy: −0.213 eV per atom, from ferromagnetic bcc Fe (space group Im-3m) and trigonal Te (space group P3_121).", "Magnetism: no moments. No lower state came from starting with parallel or opposed spins.", "Band gap (vdW-DF3-opt2): none, or under 0.05 eV, as the valence and conduction bands touch or nearly do. They are at most 0.03 eV apart, and the search goes no further. The density of states at the Fermi level, averaged over about 0.1 eV, is 0.05 per eV per atom."]}, "run_times": {"this_calculation": ["The learned potential PET-OMat, first guess at the structure, which DFT may not use (6 atoms): 9 s on 4 vCPUs (AMD EPYC).", "VASP, vdW-DF3-opt2 single point, 12 runs: from 33 s (6 atoms, 54 k-points, spin-polarised, light settings) to 3.9 min (12 atoms, 105 k-points, spin-polarised, light settings) on 16 vCPUs, summing to 23 min.", "The learned potential PET-OMat, finite-difference Hessian to precondition DFT's relaxation (6 atoms): 9 s on 4 vCPUs (Intel Xeon).", "VASP, vdW-DF3-opt2 relaxation (6 atoms, 160 k-points, 4 steps): 1.8 min on 16 vCPUs (Intel Xeon).", "VASP, vdW-DF3-opt2 single point with band energies (6 atoms, 360 k-points, bands at 694 k-points): 3.4 min on 16 vCPUs (Intel Xeon).", "Together these used 7.6 vCPU-hours."]}}